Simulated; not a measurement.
{"subject": "Diffusion of W along the coincidence interface of Ir(111) with N-terminated TiN(111)", "series": ["Solutes and the host's own atoms diffusing along the coincidence interface of Ir(111) with N-terminated TiN(111), in which the moving element changes", "Diffusion of W along interfaces of Ir (fcc), in which the liner or cap changes"], "method": "Plane-wave PAW r²SCAN, at a cutoff of 570 eV, with no spin–orbit coupling, zero-point energy, tunnelling or entropy. The periodic cell has 184 sites and one defect, 10.9 Å from its images. Its size is fixed, as are the atoms at its second interface, 12.8 Å away through the Ir and 9.0 Å on the other side. The perfect crystal's cell has 108 sites, and meshes that are about as dense. A learned potential proposed the defect's forms and the hops between them, some of several atoms at once, from 4.5 Å into the Ir, where heights are negative, to 1.0 Å beyond the interface. The guest wasn't tried on the sites of the TiN or inside that, where it may lie lower. An optimiser of ours then relaxed on r²SCAN's forces the forms that might be lowest, and the forms and saddles of the lowest routes, aiming at 0.03 eV/Å, on 4 k-points and with a Gaussian smearing of 0.25 eV. Those runs had no spin. It passed by those of the host's hops that the potential, corrected by the case's DFT results, put about 0.3 eV or more under their route's top. For some lesser hop it found only a path that stays under the route's top, and no saddle. Hops in which atoms pass from site to site in a ring round the cell were left out. Each relaxed hop was traced from end to end, in steps that move no atom by more than about 1 Å, so a short one may have no points but its ends and its top. No frequencies were calculated. Each energy is a single point on 25 k-points, with a search for lower electronic states, extrapolated from a smearing of 0.15 eV. There the program solves a few k-points and interpolates to the rest, and the search's trials take a coarser mesh. The other methods are such single points on r²SCAN's deciding structures, on 25 k-points, scaled to their own volume of Ir: PBEsol (480 eV, lengths × 0.9959) and RPBE (480 eV, lengths × 1.011). Lengths, charges and moments are r²SCAN's. A route is a chain of hops that carries W on without end, at least partly along the named direction, and its migration barrier is its highest point over that defect's lowest form. A guest and its vacancy or extra atom travel together, within about half the cell's width, so routes on which they part are left out. Each activation energy counts from the lowest state in its own cell, so where the interface binds the mover it can have a higher one than the crystal and still carry more. An activation energy adds the cost of forming that defect from the lowest state of W in the same cell, with the host's atoms taken from or given to the perfect crystal.", "known_errors": "In random cases without a gap, a second search, twice as hard and on another potential, changed the easiest direction's value by 0.03 eV on average (2% of the mean value), and by over 0.1 eV in 4 of 32, and the other direction's by 0.02 eV on average (1% of the mean value), and by over 0.1 eV in 3 of 32. In tests, mostly of metals' grain boundaries, a new search in a cell of about twice the area changed the easiest direction's value by 0.15 eV on average (8% of the mean value), and by over 0.1 eV in 7 of 12, and the other direction's by 0.13 eV on average (6% of the mean value), and by over 0.1 eV in 3 of 11. One ordered boundary or interface at 0 K isn't a real one, which is more disordered and has many routes.", "lab_check": "This sort missed its lab check, of activation energies along wires' interfaces. Differences between liners or caps were off by 0.39 eV, or 128% of their measured size. Real liners and caps are often amorphous, and ours are crystals.", "clean_interface": {"method": "r²SCAN", "surface_cells_of_wire_and_partner": [16, 13], "angle_between_their_shortest_lattice_vectors_deg": 13.9, "wire_strain_percent": 0, "partner_principal_strains_percent": [0.8, 0.8], "wire_thickness_A": 12.8, "partner_thickness_A": 8.9, "wire_atoms_in_a_full_layer": 16, "wire_atoms_added_at_the_interface": -3, "wires_outer_layers": [{"atoms": 13, "spacing_from_the_partners_first_layer_A": 1.87}], "pairs_across_the_interface": {"Ir-N": {"shortest_A": 1.98, "within_2.54_A": {"pairs_per_nm2": 12.7, "mean_A": 2.0}}, "Ir-Ti": {"shortest_A": 2.95, "within_3.61_A": {"pairs_per_nm2": 29.3, "mean_A": 3.27}}}, "work_of_separation_J_m2": 2.52, "parted_face": "The faces keep the interface's own arrangement or number of atoms, so they aren't both perfect.", "work_of_adhesion_against_a_perfect_face_J_m2": 1.86, "work_of_parting_one_layer_within_the_wire_J_m2": 4.74, "found_by": "learned potentials' searches over translations and the number of the wire's atoms, with the lowest forms relaxed in r²SCAN. The orientation and termination were chosen, and the interface was kept sharp."}, "in_the_perfect_crystal": [{"defect": "W on a site", "searched": {"PET-MAD": {"starts": 5, "forms": 1}, "r²SCAN": {"forms": 1}}, "forms": [{"form": "A", "W": {"neighbours_A": {"Ir": [2.7, 2.7, 2.7, 2.7, 2.7, 2.7, 2.7, 2.7, 2.7, 2.7, 2.7, 2.7]}, "next_atom_beyond_those_A": 3.85, "Voronoi_volume_A3": 14.0, "from_the_nearest_Ir_site_A": 0.0, "Bader_charge_e": 1.37}, "over_the_lowest_form_eV": {"r²SCAN": 0.0}}], "lowest_form_over_the_lowest_state_of_W_here_eV": {"r²SCAN": 0.0, "PBEsol": 0.0, "RPBE": 0.0}}, {"defect": "W in place of Ir, with one Ir vacancy", "searched": {"PET-MAD": {"starts": 20, "forms": 6, "paths": 12}, "r²SCAN": {"forms": 3, "paths": 2}}, "forms": [{"form": "A", "W": {"neighbours_A": {"Ir": [2.68, 2.68, 2.68, 2.68, 2.71, 2.71, 2.71, 2.72, 2.72, 2.72, 2.72, 2.76]}, "next_atom_beyond_those_A": 3.82, "Voronoi_volume_A3": 14.0, "from_the_nearest_Ir_site_A": 0.04, "Bader_charge_e": 1.38}, "emptiest_Ir_site_before_it_was_emptied": {"neighbours_A": {"Ir": [2.72, 2.72, 2.72, 2.72, 2.72, 2.72, 2.72, 2.72, 2.72, 2.72, 2.72, 2.72]}, "next_atom_beyond_those_A": 3.84, "Voronoi_volume_A3": 14.2}, "nearest_atom_to_that_site_now_A": 2.68, "W_to_that_A": 5.39, "over_the_lowest_form_eV": {"r²SCAN": 0.0}}, {"form": "B", "W": {"neighbours_A": {"Ir": [2.7, 2.7, 2.7, 2.7, 2.7, 2.7, 2.7, 2.71, 2.71, 2.71, 2.71, 2.71]}, "next_atom_beyond_those_A": 3.84, "Voronoi_volume_A3": 14.0, "from_the_nearest_Ir_site_A": 0.0, "Bader_charge_e": 1.37}, "emptiest_Ir_site_before_it_was_emptied": {"neighbours_A": {"Ir": [2.72, 2.72, 2.72, 2.72, 2.72, 2.72, 2.72, 2.72, 2.72, 2.72, 2.72, 2.72]}, "next_atom_beyond_those_A": 3.84, "Voronoi_volume_A3": 14.2}, "nearest_atom_to_that_site_now_A": 2.66, "W_to_that_A": 7.19, "over_the_lowest_form_eV": {"r²SCAN": 0.06}}, {"form": "C", "W": {"neighbours_A": {"Ir": [2.66, 2.66, 2.66, 2.66, 2.69, 2.7, 2.71, 2.73, 2.73, 2.73, 2.73]}, "next_atom_beyond_those_A": 3.78, "Voronoi_volume_A3": 14.9, "from_the_nearest_Ir_site_A": 0.05, "Bader_charge_e": 1.37}, "emptiest_Ir_site_before_it_was_emptied": {"neighbours_A": {"Ir": [2.72, 2.72, 2.72, 2.72, 2.72, 2.72, 2.72, 2.72, 2.72, 2.72, 2.72, 2.72]}, "next_atom_beyond_those_A": 3.84, "Voronoi_volume_A3": 14.2}, "nearest_atom_to_that_site_now_A": 2.67, "W_to_that_A": 2.67, "over_the_lowest_form_eV": {"r²SCAN": 0.25}}], "lowest_form_over_the_lowest_state_of_W_here_eV": {"r²SCAN": 1.58, "PBEsol": 1.82, "RPBE": 1.5}, "main_hops": [{"hop": 1, "between_forms": ["C", "C"], "atoms_that_move_A": [["W", 2.62]], "W_at_the_top": {"neighbours_A": {"Ir": [2.46, 2.47, 2.47, 2.47, 2.93, 2.93, 2.93, 2.93]}, "next_atom_beyond_those_A": 3.59, "Voronoi_volume_A3": 17.6, "Bader_charge_e": 1.36}, "top_over_its_two_ends_eV": {"r²SCAN": [3.04, 3.04]}, "top_over_the_lowest_form_eV": {"r²SCAN": 3.29}}], "lowest_route_in_any_direction": {"hops_in_a_repeat": 4, "repeat_A": 2.72, "highest_hop": 1, "migration_barrier_eV": {"r²SCAN": 3.29, "PBEsol": 3.34, "RPBE": 3.08}}}, {"defect": "W as an interstitial, or on a site beside an interstitial Ir atom", "not_calculated": "The learned potential put this defect's forms, and any routes that it found, over 1 eV above another's."}], "at_the_interface": [{"defect": "W on a site", "searched": {"PET-MAD": {"starts": 45, "forms": 29}, "r²SCAN": {"forms": 4}}, "forms": [{"form": "A", "W": {"height_A": -0.95, "neighbours_A": {"N": [1.97]}, "next_atom_beyond_those_A": 2.62, "Voronoi_volume_A3": 13.3, "from_the_nearest_Ir_site_A": 0.01, "Bader_charge_e": 1.58}, "over_the_lowest_form_eV": {"r²SCAN": 0.0}}, {"form": "B", "W": {"height_A": -0.91, "neighbours_A": {"N": [1.93]}, "next_atom_beyond_those_A": 2.53, "Voronoi_volume_A3": 15.2, "from_the_nearest_Ir_site_A": 0.06, "Bader_charge_e": 1.59}, "over_the_lowest_form_eV": {"r²SCAN": 0.09}}], "lowest_form_over_the_lowest_state_of_W_here_eV": {"r²SCAN": 0.23, "RPBE": 0.06}}, {"defect": "W in place of Ir, with one Ir vacancy", "searched": {"PET-MAD": {"starts": 292, "forms": 347, "paths": 502}, "r²SCAN": {"forms": 42, "paths": 21, "further_tops_looked_at": 5}}, "forms": [{"form": "A", "W": {"height_A": -0.95, "neighbours_A": {"N": [1.97]}, "next_atom_beyond_those_A": 2.61, "Voronoi_volume_A3": 13.2, "from_the_nearest_Ir_site_A": 0.02, "Bader_charge_e": 1.58}, "emptiest_Ir_site_before_it_was_emptied": {"height_A": -0.94, "neighbours_A": {"N": [2.04]}, "next_atom_beyond_those_A": 2.52, "Voronoi_volume_A3": 15.8}, "nearest_atom_to_that_site_now_A": 2.22, "W_to_that_A": 4.71, "over_the_lowest_form_eV": {"r²SCAN": 0.0}}, {"form": "B", "W": {"height_A": -0.9, "neighbours_A": {"N": [1.93]}, "next_atom_beyond_those_A": 2.52, "Voronoi_volume_A3": 15.3, "from_the_nearest_Ir_site_A": 0.12, "Bader_charge_e": 1.58}, "emptiest_Ir_site_before_it_was_emptied": {"height_A": -0.94, "neighbours_A": {"N": [2.04]}, "next_atom_beyond_those_A": 2.52, "Voronoi_volume_A3": 15.8}, "nearest_atom_to_that_site_now_A": 2.22, "W_to_that_A": 2.82, "over_the_lowest_form_eV": {"r²SCAN": 0.1}}, {"form": "C", "W": {"height_A": -0.94, "neighbours_A": {"N": [1.96]}, "next_atom_beyond_those_A": 2.58, "Voronoi_volume_A3": 14.0, "from_the_nearest_Ir_site_A": 0.03, "Bader_charge_e": 1.58}, "emptiest_Ir_site_before_it_was_emptied": {"height_A": -0.93, "neighbours_A": {"N": [2.0]}, "next_atom_beyond_those_A": 2.59, "Voronoi_volume_A3": 15.3}, "nearest_atom_to_that_site_now_A": 2.09, "W_to_that_A": 2.81, "over_the_lowest_form_eV": {"r²SCAN": 0.66}}, {"form": "D", "W": {"height_A": -0.29, "neighbours_A": {"N": [1.9, 1.95, 2.22]}, "next_atom_beyond_those_A": 2.58, "Voronoi_volume_A3": 13.9, "from_the_nearest_Ir_site_A": 1.33, "Bader_charge_e": 1.9}, "emptiest_Ir_site_before_it_was_emptied": {"height_A": -0.94, "neighbours_A": {"N": [1.99]}, "next_atom_beyond_those_A": 2.66, "Voronoi_volume_A3": 13.6}, "nearest_atom_to_that_site_now_A": 1.74, "W_to_that_A": 1.74, "over_the_lowest_form_eV": {"r²SCAN": 1.2}}], "lowest_form_over_the_lowest_state_of_W_here_eV": {"r²SCAN": 0.91, "RPBE": 0.49}, "main_hops": [{"hop": 1, "between_forms": ["one that isn't listed", "one that isn't listed"], "atoms_that_move_A": [["Ir", 2.66]], "Ir_at_the_top": {"height_A": -0.82, "neighbours_A": {"N": [1.97]}, "next_atom_beyond_those_A": 2.49, "Voronoi_volume_A3": 16.3, "Bader_charge_e": 0.11}, "top_over_the_lowest_form_eV": {"r²SCAN": 2.42}}, {"hop": 2, "between_forms": ["one that isn't listed", "one that isn't listed"], "atoms_that_move_A": [["Ir", 2.71]], "Ir_at_the_top": {"height_A": -0.84, "neighbours_A": {"N": [2.02]}, "next_atom_beyond_those_A": 2.52, "Voronoi_volume_A3": 15.5, "Bader_charge_e": 0.15}, "top_over_the_lowest_form_eV": {"r²SCAN": 2.44}}, {"hop": 3, "between_forms": ["C", "D"], "atoms_that_move_A": [["W", 1.77]], "W_at_the_top": {"height_A": -0.53, "neighbours_A": {"N": [1.91, 2.16]}, "next_atom_beyond_those_A": 2.5, "Voronoi_volume_A3": 14.7, "Bader_charge_e": 1.77}, "top_over_its_two_ends_eV": {"r²SCAN": [1.85, 1.31]}, "top_over_the_lowest_form_eV": {"r²SCAN": 2.51}}], "lowest_route_along_[-101]": {"hops_in_a_repeat": 20, "repeat_A": {"[-101]": 5.44, "[1-21]": 9.42}, "highest_hop": 3, "migration_barrier_eV": {"r²SCAN": 2.51, "PBEsol": 2.22, "RPBE": 2.45}}, "lowest_route_along_[1-21]": {"hops_in_a_repeat": 20, "repeat_A": {"[-101]": 5.44, "[1-21]": 9.42}, "highest_hop": 3, "migration_barrier_eV": {"r²SCAN": 2.51, "PBEsol": 2.22, "RPBE": 2.45}}}, {"defect": "W as an interstitial, or on a site beside an interstitial Ir atom", "searched": {"PET-MAD": {"starts": 329, "forms": 177, "paths": 573}, "r²SCAN": {"forms": 31, "paths": 18, "further_tops_looked_at": 14}}, "forms": [{"form": "A", "W": {"height_A": -0.5, "neighbours_A": {"N": [2.08, 2.08, 2.29]}, "next_atom_beyond_those_A": 2.6, "Voronoi_volume_A3": 13.1, "from_the_nearest_Ir_site_A": 2.5, "Bader_charge_e": 1.68}, "over_the_lowest_form_eV": {"r²SCAN": 0.0}}, {"form": "B", "W": {"height_A": -0.51, "neighbours_A": {"N": [2.06, 2.08]}, "next_atom_beyond_those_A": 2.33, "Voronoi_volume_A3": 13.1, "from_the_nearest_Ir_site_A": 2.43, "Bader_charge_e": 1.68}, "host_atoms_well_off_their_sites": 1, "over_the_lowest_form_eV": {"r²SCAN": 0.1}}, {"form": "C", "W": {"height_A": -0.54, "neighbours_A": {"N": [2.06, 2.13, 2.26]}, "next_atom_beyond_those_A": 2.59, "Voronoi_volume_A3": 13.8, "from_the_nearest_Ir_site_A": 0.66, "Bader_charge_e": 1.66}, "Ir_atom_farthest_off_a_site": {"height_A": -0.96, "neighbours_A": {"N": [2.1, 2.67], "Ir": [2.51, 2.69, 2.71, 2.71, 2.73, 2.82], "W": [2.65]}, "next_atom_beyond_those_A": 2.98, "Voronoi_volume_A3": 14.9, "from_the_nearest_Ir_site_A": 2.1}, "W_to_that_A": 2.65, "host_atoms_well_off_their_sites": 2, "over_the_lowest_form_eV": {"r²SCAN": 0.41}}, {"form": "D", "W": {"height_A": -0.8, "neighbours_A": {"N": [2.07, 2.27]}, "next_atom_beyond_those_A": 2.59, "Voronoi_volume_A3": 12.9, "from_the_nearest_Ir_site_A": 0.39, "Bader_charge_e": 1.6}, "Ir_atom_farthest_off_a_site": {"height_A": -0.96, "neighbours_A": {"N": [2.27, 2.68, 2.73], "W": [2.59], "Ir": [2.62, 2.63, 2.63, 2.67, 2.7, 2.76, 2.81, 2.98], "Ti": [2.92]}, "next_atom_beyond_those_A": 3.65, "Voronoi_volume_A3": 13.3, "from_the_nearest_Ir_site_A": 2.22}, "W_to_that_A": 2.59, "host_atoms_well_off_their_sites": 1, "over_the_lowest_form_eV": {"r²SCAN": 0.54}}], "lowest_form_over_the_lowest_state_of_W_here_eV": {"r²SCAN": 0.0, "PBEsol": 0.0, "RPBE": 0.0}, "main_hops": [{"hop": 1, "between_forms": ["C", "D"], "atoms_that_move_A": [["W", 2.62], ["Ir", 2.15]], "W_at_the_top": {"height_A": -0.62, "neighbours_A": {"N": [2.05, 2.12], "Ir": [2.33, 2.44, 2.45]}, "next_atom_beyond_those_A": 2.65, "Voronoi_volume_A3": 13.3, "Bader_charge_e": 1.65}, "top_over_its_two_ends_eV": {"r²SCAN": [2.07, 1.94]}, "top_over_the_lowest_form_eV": {"r²SCAN": 2.48}}, {"hop": 2, "between_forms": ["one that isn't listed", "one that isn't listed"], "atoms_that_move_A": [["Ir", 1.96], ["W", 1.46], ["Ir", 0.8]], "W_at_the_top": {"height_A": -0.95, "neighbours_A": {"N": [2.04, 2.66], "Ir": [2.39, 2.53, 2.54, 2.63, 2.65]}, "next_atom_beyond_those_A": 2.97, "Voronoi_volume_A3": 14.7, "Bader_charge_e": 1.58}, "top_over_the_lowest_form_eV": {"r²SCAN": 2.49}}], "lowest_route_along_[-101]": {"highest_hop": 2, "migration_barrier_eV": {"r²SCAN": 2.49, "PBEsol": 2.76, "RPBE": 2.32}}, "lowest_route_along_[1-21]": {"highest_hop": 2, "migration_barrier_eV": {"r²SCAN": 2.49, "PBEsol": 2.76, "RPBE": 2.32}}}], "result": {"in the perfect crystal": {"carried_in_r²SCAN_by": "W in place of Ir, with one Ir vacancy", "activation_energy_eV": {"r²SCAN": 4.87, "PBEsol": 5.16, "RPBE": 4.58}}, "along [-101]": {"carried_in_r²SCAN_by": "W as an interstitial, or on a site beside an interstitial Ir atom", "activation_energy_eV": {"r²SCAN": 2.49, "PBEsol": 2.76, "RPBE": 2.32}}, "along [1-21]": {"carried_in_r²SCAN_by": "W as an interstitial, or on a site beside an interstitial Ir atom", "activation_energy_eV": {"r²SCAN": 2.49, "PBEsol": 2.76, "RPBE": 2.32}}, "segregation_energy_eV_negative_if_bound": {"r²SCAN": -0.5, "RPBE": -0.35}, "easiest_top_over_the_lowest_state_in_the_perfect_crystal_eV": {"r²SCAN": 2.0, "RPBE": 1.98}, "easiest_direction_less_the_perfect_crystal_eV": {"r²SCAN": -2.37, "PBEsol": -2.4, "RPBE": -2.26}, "with_the_segregation_energy_counted": {"about": "That difference plus the segregation energy is the change in the activation energy of the flux of W, while it's dilute and in equilibrium with the perfect crystal. A strongly bound one soon fills its sites, and then gains less.", "easiest_direction_less_the_perfect_crystal_eV": {"r²SCAN": -2.87, "PBEsol": -3.45, "RPBE": -2.6}, "agreement": "The methods agree on the sign. In r²SCAN, PBEsol and RPBE that flux has a lower activation energy along the interface. They span 0.85 eV, or 25% of the largest."}, "log10_rates": {"about": "The common logarithm of (kT/h) exp(−E/kT), per second, with that activation energy as E. The prefactor is assumed, and entropies and correlation are left out, so it may be off by a few powers of ten.", "at_100_C": {"easiest direction": {"r²SCAN": -20.7, "PBEsol": -24.4, "RPBE": -18.4, "spread": 6.0}, "perfect crystal": {"r²SCAN": -52.9, "PBEsol": -56.8, "RPBE": -49.0, "spread": 7.8}}, "at_400_C": {"easiest direction": {"r²SCAN": -5.5, "PBEsol": -7.5, "RPBE": -4.2, "spread": 3.3}, "perfect crystal": {"r²SCAN": -23.3, "PBEsol": -25.5, "RPBE": -21.1, "spread": 4.4}}}}, "structures": {"of": "W as an interstitial, or on a site beside an interstitial Ir atom, at the interface, relaxed in r²SCAN", "cell_A": [[10.8748, 0.0, 0.0], [-5.4374, 9.4178, 0.0], [0.0246, 1.0838, 21.7513]], "interface_at_z_A": 10.88, "symbols": "Ti Ti Ti Ti Ti Ti Ti Ti Ti Ti Ti Ti Ti N N N N N N N N N N N N N Ir Ir Ir Ir Ir Ir Ir Ir Ir Ir Ir Ir Ir Ir Ir Ir N N N N N N N N N N N N N Ti Ti Ti Ti Ti Ti Ti Ti Ti Ti Ti Ti Ti N N N N N N N N N N N N N Ti Ti Ti Ti Ti Ti Ti Ti Ti Ti Ti Ti Ti N N N N N N N N N N N N N Ir Ir Ir Ir Ir Ir Ir Ir Ir Ir Ir Ir Ir Ir Ir Ir Ir Ir Ir Ir Ir Ir Ir Ir Ir Ir Ir Ir Ir Ir Ir Ir Ir Ir Ir Ir Ir Ir Ir Ir Ir Ir Ir Ir Ir Ir Ir Ir Ir Ir Ir Ir Ir Ir Ir Ir Ir Ir Ir Ir Ir Ir Ir Ir Ir Ir Ir Ir Ir Ir Ir Ir Ir Ir Ir Ir Ir W", "lowest_form_A": [[-1.74, 6.81, 17.89], [-3.87, 8.96, 17.81], [6.26, 5.95, 17.87], [-0.41, 1.74, 17.83], [4.16, 8.18, 17.8], [3.39, 5.27, 17.8], [8.43, 3.88, 17.87], [7.55, 0.94, 17.8], [1.25, 7.51, 17.8], [0.48, 4.67, 17.81], [5.47, 3.04, 17.79], [-0.9, 9.64, 17.83], [2.5, 2.42, 17.76], [-3.46, 7.29, 18.78], [5.38, 9.48, 18.75], [4.62, 6.47, 18.8], [8.8, 2.2, 18.81], [2.51, 8.69, 18.97], [1.76, 5.81, 18.75], [6.7, 4.22, 18.77], [5.82, 1.37, 18.75], [-0.46, 7.97, 18.8], [-1.16, 5.14, 18.77], [3.79, 3.55, 18.68], [-2.59, 10.16, 18.69], [0.88, 2.96, 18.69], [5.29, 10.16, 20.67], [9.23, 3.09, 20.64], [7.95, 5.56, 20.82], [6.76, 7.88, 20.67], [-2.85, 10.26, 20.67], [1.11, 3.15, 20.68], [-0.32, 5.43, 20.66], [-1.41, 7.91, 20.64], [-0.14, 10.37, 20.66], [3.84, 3.27, 20.67], [2.39, 5.57, 20.67], [1.18, 7.92, 20.71], [2.51, 10.25, 20.71], [6.53, 3.37, 20.66], [5.17, 5.69, 20.64], [3.86, 7.93, 20.71], [8.75, 2.16, 11.77], [6.56, 4.32, 11.76], [5.87, 1.48, 11.75], [4.62, 6.56, 11.74], [3.82, 3.55, 11.65], [3.0, 0.7, 11.87], [2.53, 8.68, 11.76], [1.67, 5.74, 11.84], [0.8, 2.88, 11.81], [5.44, 9.46, 11.76], [-0.37, 7.93, 11.9], [-1.31, 5.07, 11.9], [-3.32, 7.27, 11.9], [-0.86, 3.35, 12.77], [7.88, 5.55, 12.78], [7.14, 2.69, 12.8], [5.84, 7.77, 12.78], [4.96, 4.95, 12.77], [4.19, 1.88, 12.9], [3.77, 9.91, 12.77], [2.91, 7.01, 12.73], [2.12, 4.03, 12.69], [1.28, 1.16, 12.74], [0.88, 9.19, 12.79], [0.01, 6.22, 12.78], [-2.04, 8.43, 12.78], [8.36, 3.86, 14.11], [6.26, 6.03, 14.09], [5.44, 3.13, 14.08], [4.18, 8.22, 14.07], [3.35, 5.31, 14.06], [2.51, 2.42, 14.08], [7.53, 0.96, 14.08], [1.27, 7.49, 14.09], [0.42, 4.58, 14.1], [-0.42, 1.69, 14.08], [-0.82, 9.64, 14.12], [-1.69, 6.74, 14.14], [-3.77, 8.93, 14.11], [-1.27, 5.07, 15.32], [-3.38, 7.24, 15.32], [6.67, 4.31, 15.3], [5.4, 9.45, 15.29], [4.61, 6.55, 15.29], [3.79, 3.63, 15.27], [8.76, 2.15, 15.3], [2.53, 8.68, 15.29], [1.72, 5.8, 15.27], [0.83, 2.9, 15.25], [5.87, 1.4, 15.3], [-0.4, 7.96, 15.32], [-2.52, 10.13, 15.28], [7.95, 5.55, 16.52], [5.83, 7.73, 16.5], [5.02, 4.82, 16.48], [3.76, 9.9, 16.51], [2.93, 7.01, 16.5], [2.1, 4.11, 16.44], [7.12, 2.64, 16.5], [0.84, 9.16, 16.51], [0.02, 6.28, 16.49], [-0.84, 3.39, 16.48], [4.18, 1.91, 16.45], [-2.1, 8.44, 16.49], [1.24, 1.21, 16.45], [-4.26, 8.4, 1.11], [-0.23, 1.31, 1.11], [-1.6, 3.64, 1.14], [-2.89, 6.07, 1.15], [-1.56, 8.42, 1.11], [2.49, 1.34, 1.1], [1.11, 3.66, 1.11], [-0.2, 6.03, 1.11], [1.13, 8.41, 1.14], [5.19, 1.37, 1.11], [3.83, 3.7, 1.12], [2.49, 6.03, 1.14], [3.87, 8.39, 1.13], [7.89, 1.32, 1.1], [6.53, 3.72, 1.15], [5.22, 6.08, 1.1], [-2.94, 7.62, 3.35], [1.13, 0.56, 3.33], [-0.24, 2.9, 3.33], [-1.58, 5.26, 3.35], [-0.21, 7.62, 3.34], [3.84, 0.56, 3.35], [2.48, 2.91, 3.34], [1.14, 5.26, 3.32], [2.5, 7.62, 3.32], [6.57, 0.55, 3.32], [5.21, 2.9, 3.35], [3.86, 5.27, 3.34], [5.22, 7.62, 3.32], [9.29, 0.55, 3.33], [7.93, 2.9, 3.34], [6.58, 5.26, 3.33], [-1.58, 6.84, 5.55], [-2.96, 9.2, 5.56], [1.13, 2.13, 5.56], [-0.21, 4.48, 5.55], [1.14, 6.84, 5.55], [-0.24, 9.18, 5.56], [3.84, 2.13, 5.56], [2.5, 4.49, 5.54], [3.86, 6.83, 5.56], [2.49, 9.18, 5.56], [6.56, 2.12, 5.56], [5.23, 4.48, 5.54], [6.58, 6.82, 5.55], [5.21, 9.18, 5.56], [9.28, 2.11, 5.56], [7.95, 4.47, 5.56], [-0.21, 6.07, 7.77], [-1.64, 8.41, 7.78], [2.44, 1.38, 7.8], [1.2, 3.75, 7.78], [2.53, 6.09, 7.77], [1.11, 8.43, 7.78], [5.15, 1.37, 7.8], [3.89, 3.73, 7.73], [5.22, 6.0, 7.76], [3.87, 8.4, 7.78], [7.93, 1.31, 7.76], [6.57, 3.64, 7.79], [-2.93, 6.01, 7.76], [-4.34, 8.38, 7.78], [-0.25, 1.34, 7.78], [-1.55, 3.67, 7.77], [1.22, 5.4, 9.92], [-0.29, 7.69, 9.93], [3.6, 0.6, 9.95], [2.74, 3.18, 9.9], [2.51, 7.8, 9.94], [6.41, 0.61, 9.92], [6.69, 5.12, 9.89], [5.13, 7.36, 9.95], [-4.61, 9.81, 9.96], [8.12, 2.71, 9.92], [-1.49, 5.21, 9.93], [-3.03, 7.54, 9.94], [0.0, 2.92, 9.96], [5.35, 2.94, 10.37]], "top_of_the_easiest_route_A": [[-1.74, 6.81, 17.89], [-3.87, 8.96, 17.81], [6.26, 5.95, 17.87], [-0.41, 1.74, 17.83], [4.16, 8.18, 17.8], [3.39, 5.27, 17.8], [8.43, 3.88, 17.87], [7.55, 0.94, 17.8], [1.25, 7.51, 17.8], [0.48, 4.67, 17.81], [5.47, 3.04, 17.79], [-0.9, 9.64, 17.83], [2.5, 2.42, 17.76], [-3.46, 7.29, 18.78], [5.38, 9.48, 18.75], [4.62, 6.47, 18.8], [8.8, 2.2, 18.81], [2.51, 8.69, 18.97], [1.76, 5.81, 18.75], [6.7, 4.22, 18.77], [5.82, 1.37, 18.75], [-0.46, 7.97, 18.8], [-1.16, 5.14, 18.77], [3.79, 3.55, 18.68], [-2.59, 10.16, 18.69], [0.88, 2.96, 18.69], [5.29, 10.16, 20.67], [9.23, 3.09, 20.64], [7.95, 5.56, 20.82], [6.76, 7.88, 20.67], [-2.85, 10.26, 20.67], [1.11, 3.15, 20.68], [-0.32, 5.43, 20.66], [-1.41, 7.91, 20.64], [-0.14, 10.37, 20.66], [3.84, 3.27, 20.67], [2.39, 5.57, 20.67], [1.18, 7.92, 20.71], [2.51, 10.25, 20.71], [6.53, 3.37, 20.66], [5.17, 5.69, 20.64], [3.86, 7.93, 20.71], [8.82, 2.27, 11.81], [6.75, 4.46, 11.87], [5.96, 1.48, 11.8], [4.69, 6.66, 11.83], [3.85, 3.67, 11.88], [3.07, 0.79, 11.82], [2.63, 8.77, 11.68], [1.75, 5.86, 11.63], [0.93, 3.06, 11.73], [5.56, 9.52, 11.85], [-0.34, 8.0, 11.89], [-1.21, 5.15, 11.88], [-3.26, 7.34, 11.92], [-0.78, 3.44, 12.76], [8.0, 5.65, 12.81], [7.17, 2.75, 12.76], [5.94, 7.84, 12.8], [5.07, 4.96, 12.75], [4.32, 1.99, 12.74], [3.83, 9.98, 12.79], [3.03, 7.08, 12.82], [2.17, 4.13, 12.88], [1.38, 1.32, 12.67], [0.94, 9.23, 12.76], [0.06, 6.31, 12.8], [-1.98, 8.52, 12.8], [8.42, 3.91, 14.12], [6.33, 6.09, 14.14], [5.51, 3.17, 14.11], [4.24, 8.27, 14.09], [3.41, 5.38, 14.09], [2.55, 2.46, 14.08], [7.59, 1.0, 14.09], [1.33, 7.53, 14.08], [0.47, 4.66, 14.1], [-0.37, 1.76, 14.07], [-0.77, 9.7, 14.11], [-1.63, 6.81, 14.14], [-3.71, 9.0, 14.12], [-1.19, 5.12, 15.31], [-3.3, 7.28, 15.34], [6.74, 4.37, 15.32], [5.45, 9.49, 15.28], [4.65, 6.57, 15.3], [3.83, 3.68, 15.27], [8.79, 2.21, 15.31], [2.56, 8.73, 15.29], [1.76, 5.86, 15.3], [0.85, 2.96, 15.27], [5.91, 1.44, 15.28], [-0.34, 7.99, 15.32], [-2.48, 10.2, 15.26], [7.97, 5.58, 16.53], [5.87, 7.77, 16.49], [5.06, 4.85, 16.48], [3.79, 9.93, 16.5], [2.96, 7.04, 16.51], [2.13, 4.14, 16.45], [7.15, 2.66, 16.5], [0.87, 9.19, 16.51], [0.04, 6.31, 16.5], [-0.81, 3.41, 16.49], [4.21, 1.94, 16.44], [-2.07, 8.48, 16.48], [1.27, 1.24, 16.45], [-4.29, 8.38, 1.11], [-0.26, 1.29, 1.11], [-1.63, 3.63, 1.15], [-2.93, 6.05, 1.15], [-1.59, 8.38, 1.11], [2.46, 1.31, 1.09], [1.08, 3.64, 1.1], [-0.23, 6.0, 1.1], [1.1, 8.38, 1.13], [5.16, 1.34, 1.1], [3.8, 3.68, 1.1], [2.46, 6.01, 1.13], [3.84, 8.37, 1.13], [7.87, 1.3, 1.1], [6.5, 3.7, 1.14], [5.19, 6.06, 1.11], [-2.99, 7.56, 3.36], [1.07, 0.5, 3.33], [-0.29, 2.86, 3.32], [-1.64, 5.21, 3.36], [-0.26, 7.58, 3.34], [3.79, 0.5, 3.33], [2.43, 2.86, 3.31], [1.08, 5.23, 3.32], [2.46, 7.58, 3.32], [6.52, 0.51, 3.32], [5.16, 2.86, 3.32], [3.81, 5.22, 3.31], [5.17, 7.57, 3.32], [9.24, 0.51, 3.32], [7.87, 2.86, 3.34], [6.52, 5.21, 3.34], [-1.64, 6.77, 5.55], [-3.03, 9.12, 5.55], [1.06, 2.04, 5.52], [-0.28, 4.42, 5.54], [1.07, 6.77, 5.55], [-0.3, 9.13, 5.55], [3.77, 2.04, 5.51], [2.42, 4.42, 5.51], [3.8, 6.76, 5.54], [2.42, 9.13, 5.56], [6.49, 2.06, 5.55], [5.14, 4.4, 5.55], [6.5, 6.76, 5.56], [5.13, 9.11, 5.57], [9.22, 2.06, 5.56], [7.88, 4.42, 5.57], [-0.28, 6.01, 7.79], [-1.71, 8.33, 7.76], [2.34, 1.26, 7.77], [1.05, 3.62, 7.71], [2.39, 6.0, 7.76], [1.03, 8.35, 7.79], [5.04, 1.28, 7.76], [3.71, 3.56, 7.65], [5.13, 5.86, 7.81], [3.77, 8.27, 7.73], [7.8, 1.26, 7.77], [6.49, 3.58, 7.78], [-3.0, 5.95, 7.79], [-4.42, 8.29, 7.78], [-0.35, 1.27, 7.79], [-1.62, 3.64, 7.78], [2.26, 7.25, 10.14], [-0.36, 7.72, 9.93], [3.54, 0.52, 9.91], [4.19, 4.09, 10.01], [3.47, 9.61, 9.94], [6.26, 0.81, 9.94], [6.64, 5.04, 9.96], [-4.7, 9.75, 9.97], [8.11, 2.71, 9.97], [-1.54, 5.19, 9.93], [-3.08, 7.51, 9.94], [-0.01, 2.92, 9.93], [5.02, 7.3, 9.95], [1.9, 4.76, 9.93]]}, "run_times": ["search for forms and paths on the learned potential PET-MAD, 32 runs (107 to 185 atoms): 2 to 2,574 s each on 8 vCPUs (AMD EPYC, AMD EPYC 9755, Intel Xeon).", "search for forms and paths on the learned potential PET-MAD, 3 runs (183 to 185 atoms): 90 to 9,247 s each on 16 vCPUs (AMD EPYC 9755, Intel Xeon).", "force constants on the learned potential PET-MAD, from which DFT's optimiser starts, 31 runs (183 to 185 atoms): 75 to 564 s each on 8 vCPUs (AMD EPYC, AMD EPYC 9755, Intel Xeon).", "r²SCAN relaxations of forms, paths and saddles in the DFT code, 37 runs (183 to 185 atoms): 17 to 288 s each on one H100.", "r²SCAN single point, with a search for lower electronic states, in the DFT code, 20 runs (107 to 185 atoms): 41 to 64 s each on one H100.", "PBEsol stresses of the perfect crystal, for its lattice, in the DFT code (1 atoms): 5 s on 16 vCPUs (AMD EPYC).", "PBEsol single point, with a search for lower electronic states, in the DFT code, 9 runs (107 to 185 atoms): 23 to 42 s each on one H100.", "RPBE stresses of the perfect crystal, for its lattice, in the DFT code (1 atoms): 5 s on 16 vCPUs (AMD EPYC).", "RPBE single point, with a search for lower electronic states, in the DFT code, 9 runs (107 to 185 atoms): 23 to 37 s each on one H100.", "r²SCAN single point, with a search for lower electronic states, in the DFT code, 2 runs (108 to 184 atoms): 49 to 69 s each on one H200.", "PBEsol single point, with a search for lower electronic states, in the DFT code, 2 runs (108 to 184 atoms): 20 to 37 s each on one H200.", "RPBE single point, with a search for lower electronic states, in the DFT code, 2 runs (108 to 184 atoms): 27 to 37 s each on one H200.", "r²SCAN relaxations of forms, paths and saddles in the DFT code, 6 runs (107 to 108 atoms): 486 to 1,107 s each on 8 vCPUs (AMD EPYC 9755)."]}